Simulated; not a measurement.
{"series": "surface segregation, as the face changes (dopant: P; its sublattice: anion sites; crystal: InN; cover: none)", "what_changes": "the face", "about": "These values are gathered from the members' own records, and the series may have further members that aren't given here. A pair of members is compared in the methods that have both. The methods disagree on it if two put it in opposite orders, each by more than any stated margin, and it's otherwise too close to tell if one is within that margin. Signs are counted likewise. A percentage is null where the mean size is within the margin. Agreement between methods doesn't show that they're right.", "quantities": [{"quantity": "the segregation energy from a deep layer to the lowest site in the outermost layer of the atoms that it replaces, with any cover left in place, in eV", "methods_and_checks": ["Plane-wave PAW DFT on slabs in the DFT code, with no zero-point terms. The structures were relaxed with r²SCAN+rVV10, and any other method is a single point on those. This sort of step missed our check against measurements. Against 6 measured segregation enthalpies on Si(001) and Ge(001), r²SCAN+rVV10 was off by 0.29 eV on average (53% of their mean size), and too low in 4. On the same structures the error was 0.30 eV (53%) in HSE06-D3(BJ), 0.26 eV (47%) in rev-vdW-DF2, 0.28 eV (51%) in RPBE. Of 9 differences over 0.3 eV between those cases, r²SCAN+rVV10 had the right sign in 8, and was off by 0.39 eV (72%) on average. The references are all one laboratory's, from growth that may not have reached equilibrium, and no compound was checked. RPBE has no dispersion term, so can put a state that dispersion binds, as it does a large adsorbed molecule, far too high. The methods' agreement is therefore also counted without it. "], "members": [{"member": "(0001)-2×2 with metal adatoms", "note": "Its own record lists a doubt.", "r²SCAN+rVV10": -0.7, "HSE06-D3(BJ)": -0.64, "rev-vdW-DF2": -0.66, "RPBE": -0.62}, {"member": "(10-10)", "r²SCAN+rVV10": -1.61, "HSE06-D3(BJ)": -1.5, "rev-vdW-DF2": -1.55, "RPBE": -1.58}], "agreement": {"margin": 0.03, "all methods but RPBE": {"on_each_member's_sign": {"agree": 2, "disagree": 0}, "on_each_pair's_order": {"agree": 1, "disagree": 0}}, "all methods": {"on_each_member's_sign": {"agree": 2, "disagree": 0}, "on_each_pair's_order": {"agree": 1, "disagree": 0}}, "HSE06-D3(BJ) against r²SCAN+rVV10": {"on_each_member's_sign": {"agree": 2, "disagree": 0}, "on_each_pair's_order": {"agree": 1, "disagree": 0}, "mean_difference": 0.085, "mean_absolute_difference_as_percent_of_the_mean_size": 7.4, "mean_absolute_difference_in_changes_between_members_as_percent_of_their_mean_size": 5.5}, "rev-vdW-DF2 against r²SCAN+rVV10": {"on_each_member's_sign": {"agree": 2, "disagree": 0}, "on_each_pair's_order": {"agree": 1, "disagree": 0}, "mean_difference": 0.05, "mean_absolute_difference_as_percent_of_the_mean_size": 4.3, "mean_absolute_difference_in_changes_between_members_as_percent_of_their_mean_size": 2.2}, "RPBE against r²SCAN+rVV10": {"on_each_member's_sign": {"agree": 2, "disagree": 0}, "on_each_pair's_order": {"agree": 1, "disagree": 0}, "mean_difference": 0.055, "mean_absolute_difference_as_percent_of_the_mean_size": 4.8, "mean_absolute_difference_in_changes_between_members_as_percent_of_their_mean_size": 5.5}}}, {"quantity": "the segregation energy from a deep layer to the lowest site in the second outermost layer of the atoms that it replaces, with any cover left in place, in eV", "methods_and_checks": ["Plane-wave PAW DFT on slabs in the DFT code, with no zero-point terms. The structures were relaxed with r²SCAN+rVV10, and any other method is a single point on those. This sort of step missed our check against measurements. Against 6 measured segregation enthalpies on Si(001) and Ge(001), r²SCAN+rVV10 was off by 0.29 eV on average (53% of their mean size), and too low in 4. On the same structures the error was 0.30 eV (53%) in HSE06-D3(BJ), 0.26 eV (47%) in rev-vdW-DF2, 0.28 eV (51%) in RPBE. Of 9 differences over 0.3 eV between those cases, r²SCAN+rVV10 had the right sign in 8, and was off by 0.39 eV (72%) on average. The references are all one laboratory's, from growth that may not have reached equilibrium, and no compound was checked. RPBE has no dispersion term, so can put a state that dispersion binds, as it does a large adsorbed molecule, far too high. The methods' agreement is therefore also counted without it. "], "members": [{"member": "(0001)-2×2 with metal adatoms", "note": "Its own record lists a doubt.", "r²SCAN+rVV10": -0.19, "HSE06-D3(BJ)": -0.17, "rev-vdW-DF2": -0.22, "RPBE": -0.22}, {"member": "(10-10)", "r²SCAN+rVV10": -0.31, "HSE06-D3(BJ)": -0.24, "rev-vdW-DF2": -0.27, "RPBE": -0.27}], "agreement": {"margin": 0.03, "all methods but RPBE": {"on_each_member's_sign": {"agree": 2, "disagree": 0}, "on_each_pair's_order": {"agree": 1, "disagree": 0}}, "all methods": {"on_each_member's_sign": {"agree": 2, "disagree": 0}, "on_each_pair's_order": {"agree": 1, "disagree": 0}}, "HSE06-D3(BJ) against r²SCAN+rVV10": {"on_each_member's_sign": {"agree": 2, "disagree": 0}, "on_each_pair's_order": {"agree": 1, "disagree": 0}, "mean_difference": 0.045, "mean_absolute_difference_as_percent_of_the_mean_size": 18.0, "mean_absolute_difference_in_changes_between_members_as_percent_of_their_mean_size": 41.7}, "rev-vdW-DF2 against r²SCAN+rVV10": {"on_each_member's_sign": {"agree": 2, "disagree": 0}, "on_each_pair's_order": {"agree": 1, "disagree": 0}, "mean_difference": 0.005, "mean_absolute_difference_as_percent_of_the_mean_size": 14.0, "mean_absolute_difference_in_changes_between_members_as_percent_of_their_mean_size": 58.3}, "RPBE against r²SCAN+rVV10": {"on_each_member's_sign": {"agree": 2, "disagree": 0}, "on_each_pair's_order": {"agree": 1, "disagree": 0}, "mean_difference": 0.005, "mean_absolute_difference_as_percent_of_the_mean_size": 14.0, "mean_absolute_difference_in_changes_between_members_as_percent_of_their_mean_size": 58.3}}}]}